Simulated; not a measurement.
{"film": "amorphous In–Ga–Zn oxide (In:Ga:Zn = 3:1:2)", "defect": "an oxygen vacancy", "series": "Oxygen vacancies in amorphous In–Ga–Zn oxide (In:Ga:Zn = 3:1:2), from site to site", "method": "Plane-wave PAW DFT in our DFT code, at the one k-point (¼, ¼, ¼) and at the film's own fixed lattice. r²SCAN found the structures, with the middle of a smooth cutoff at 330 eV in the searches and then at 540 eV. HSE06, DD-PBE0 and HISS are single points at those structures, at 510 eV. DD-PBE0 has 1/ε∞ = 0.26 of exact exchange, by the film's calculated ε∞, and HISS is a double range-separated hybrid. An even number of electrons was relaxed without spin, and then tested for a lower magnetic state in r²SCAN, but in the hybrids only at saddles with a narrow gap. \"HSE06, relaxed\" is no single point, but has each structure converged again in HSE06. At each charge DFT relaxed starting structures about the site, and for a full shell that stayed there a learned potential proposed more. The lowest form at the site was taken, which needn't be the lowest in the cell. Where hops were searched, it then settled, step by step, into any lower minimum that it reaches with its electrons kept, either over less than 0.2 eV or, if that minimum is no hop away, by a way no higher than its lowest hop. Values are for the settled form unless they say otherwise. A vacancy lies at that O site of the perfect film which is left over when all O are matched to those by the least movement, so it can move while trapped electrons stay on some of the same metals. An ionised one often settles at another site, and its main level then includes that move. Annealing, which wasn't done, would let an ionised one find lower sites and the glass close up further about it, and so raise its levels. A formation energy has the Fermi level at the conduction edge, counts O from ½O₂ and H from ½H₂ at rest, and has Kumagai and Oba's correction for a charge's images. A level (q/q′) is the Fermi level at which those charges tie. Levels are counted from the same method's conduction edge in the perfect cell, with its atoms at rest, so a negative one is in the gap and a positive one in the band. That edge is at Γ, from a 2×2×2 mesh. Electrons that spread over more than a quarter of the atoms are the band's, and give no value. Atoms' shares and charges, lengths and harmonic wavenumbers are r²SCAN's. A free energy adds the ideal gas and three modes for each atom that comes or goes, and no other change in the film's vibrations or edges. To see whether the glass itself had relaxed, each full shell's form was undone, with any missing O put back in the best of up to 25 holes. A form one hop away wasn't, and may include such a gain. It's the end of one of the lowest few hops, and others may end lower. In, Ga and Zn count as bonded to O within 2.65, 2.35 and 2.5 Å, and to H within 2.45, 2.2 and 2.25. A bond to O is broken or made if it passes that by 0.15 Å on both sides. Coordinates are in Å from the O, the vacant site, the H or the middle of two H.", "film's_making": "The film is modelled by 7 cubic, periodic and stoichiometric cells of 168 atoms, with no surface and no hydrogen of their own. A learned potential cooled each from a melt, at 10 K/ps from 1,900 to 700 K, at no pressure. 1 more of this film's cells was dropped for beginning to crystallise. r²SCAN relaxed the cells to zero pressure, though a cube keeps a shear stress of about 1 GPa, and aged them: it put a vacancy (neutral, and +2) or a proton at each O, or a hydride beside each metal atom, relaxed, undid that and relaxed again, and kept any form that was over 0.04 eV lower with no O–O or metal–metal bond. A wider search can still find lower ones. A sputtered or ALD film isn't made so, and its structure may differ.", "known_errors": "At 34 sites r²SCAN's search was repeated with twice the effort and another seed. Of their 60 forms, 49 kept their energy within 0.05 eV. Seven came out lower, by up to 0.4 eV (about 30% of r²SCAN's gap), and four higher, by up to 0.75. Forms in five compositions were relaxed again in cells eight times as large, in r²SCAN at the lower cutoff and with no new search. Some bare vacancies then gave their electrons to the band, and fell by 0.4 to 1.5 eV (30% of r²SCAN's gap or more), so the small cell can hold forms that a film wouldn't. They were all three neutral ones whose filled level lay within 0.3 eV of the conduction edge, three of 13 from there to 0.7, and seven of nine at +1 within 0.6, but none of 13 deeper forms. With electrons kept at the defect, 39 levels moved by 0.05 eV (root mean square; 4% of that gap), and 81 formation energies by 0.06, but 20 others, in which more than five atoms move over 0.5 Å, by 0.18 (15%). At the same structures, 16 r²SCAN levels differed in VASP by 0.04 eV, and 40 formation energies by 0.07 (root mean squares; 3 and 5% of the gap). From each method's conduction edge, 29 levels lay on average 0.57 eV higher in r²SCAN than in the RPA with G₀W₀'s edge, and 0.40 higher in HSE06 (19 and 14% of G₀W₀'s gap). DD-PBE0's and HISS's differed from the RPA's by 2 and 5% of it (root mean squares), though their gaps are 17% wider. Where the ionised vacancy barely stays at its site, how far it settles depends on the search. ", "lab_check": "We found no measured thermodynamic level or formation energy of this defect in an amorphous film, so those and their trends with composition are unchecked. In crystalline ZnO, each method makes the vacancy deep, with no stable +1 charge, as is observed. Its filled level's depth there was 32% (1.0 eV) less than its absorption peak's energy in HSE06, which misses our bar of 0.8 eV, and 9 to 11% less in DD-PBE0 and HISS. With no bar set, 53 neutral vacancies' filled levels in amorphous InGaZnO₄ were compared with the mean optical depths of states in two sorts of transistor, which were put down to vacancies only by comparison with DFT. On average HSE06's were 17 and 31% too shallow, DD-PBE0's 36 and 13% too deep, and HISS's within 15%. HSE06's gap of amorphous InGaZnO₄ is 21% under measured ones, and DD-PBE0's and HISS's are 8 to 9% over.", "cell": {"atoms": "In36 Ga12 Zn24 O96", "side_Å": 12.97, "film's_density_g/cm³": 6.19}, "site": "cell 1, site 154 (InGaZn2), an O that was chosen at random, apart from its cell's others, but its defect then led to a lower form of the cell, in which it needn't be a typical one", "that_O_in_the_perfect_film": {"its_metals_(and_how_many_O_each_has)": "Ga at 1.89 Å (4 O), Zn at 1.98 Å (4 O), Zn at 2.03 Å (4 O), In at 2.39 Å (6 O)", "Bader_charge_e": -1.29, "electron's_potential_energy_over_the_mean_at_O_eV": -0.56, "atoms_within_3.5_Å_xyz": "O 0.00 0.00 0.00; Ga 1.07 0.73 1.38; Zn -1.23 1.41 -0.65; Zn -1.46 -1.16 0.80; In 1.12 -0.65 -2.01; O -0.20 1.62 2.39; O 1.30 1.57 -2.16; O 2.17 2.01 0.58; O -2.56 -1.48 -0.90; O 0.89 -2.69 -1.26; O -0.83 -2.91 1.12; O 3.03 -0.27 -1.09; O 2.11 -0.31 2.50; O -1.78 1.34 -2.44; O -0.75 3.28 -0.21; Ga 2.81 1.56 -1.08; O -2.59 -0.27 2.20; O -0.64 -1.39 -3.10"}, "cell's_gap_eV": {"r²SCAN": 1.12, "HSE06": 2.16, "DD-PBE0": 2.95, "HISS": 3.06, "HSE06, relaxed": 2.22}, "calculated_static_permittivity_in_the_correction": 13.9, "charges": [{"charge": "+2", "starting_structures": "30, of which 7 went to another place or bonding", "film's_change": {"furthest_move": "In by 1.17 Å", "move_over_0.5_Å": "1 In, 1 Ga, 5 O and 3 Zn", "bonds_broken": "5 In–O and 2 Zn–O", "bonds_made": "6 In–O, 1 Ga–O and 3 Zn–O"}, "atoms_within_3.5_Å_xyz": "Zn -1.57 1.55 -0.55; In 1.35 -0.76 -2.15; Zn -1.92 -1.50 1.11; O -0.46 -2.70 0.86; O -0.48 1.77 2.22; Ga 1.32 1.49 2.10; O 1.35 1.41 -2.15; O 2.82 -0.29 -0.63; O -2.58 -1.51 -0.80; O 2.02 2.29 0.60; O -1.69 1.22 -2.36; Ga 2.71 1.56 -0.89; O 1.92 -0.14 2.63; O 1.18 -2.73 -1.37; O -0.57 -1.45 -3.00; O -0.84 3.31 -0.18; In -1.02 -2.97 -1.43", "formation_energy_eV": {"r²SCAN": 3.38, "HSE06": 3.6, "DD-PBE0": 4.3, "HISS": 4.59, "HSE06, relaxed": 3.66}, "of_which_the_images'_correction_in_r²SCAN_eV": 0.25, "a_lower_form_one_hop_away": {"hop": "the vacancy moves", "barrier_in_r²SCAN_eV": 0.39, "formation_energy_eV": {"r²SCAN": 2.46, "HSE06": 2.74, "DD-PBE0": 3.44, "HISS": 3.72, "HSE06, relaxed": 2.8}}}, {"charge": "+1", "starting_structures": "9, of which 2 gave electrons to the conduction band", "trapped_electrons": {"of_the_highest_filled_level": "Zn with 3 O has 20% (and gains 0.26 e), Zn with 3 O has 15% (and gains 0.22 e)", "closest_of_those_metals": "Zn–Zn at 2.82 Å, against 2.96 in the perfect film"}, "film's_change": {"furthest_move": "In by 1.19 Å", "move_over_0.5_Å": "1 In, 1 Ga, 2 Zn and 4 O", "bonds_broken": "3 In–O and 2 Zn–O", "bonds_made": "3 In–O, 1 Ga–O and 2 Zn–O"}, "trapped_electrons'_Kohn–Sham_level_eV": {"r²SCAN": -0.11, "HSE06": -0.46, "DD-PBE0": -1.15, "HISS": -0.87, "HSE06, relaxed": -0.59}, "formation_energy_eV": {"r²SCAN": 3.95, "HSE06": 4.05, "DD-PBE0": 4.43, "HISS": 4.76, "HSE06, relaxed": 4.07}, "of_which_the_images'_correction_in_r²SCAN_eV": 0.07}, {"charge": "0", "starting_structures": "35, of which 5 gave electrons to the conduction band", "trapped_electrons": {"of_the_highest_filled_level": "Ga with 3 O has 12% (and gains 0.61 e), Zn with 3 O has 10% (and gains 0.32 e), Zn with 3 O has 10% (and gains 0.33 e)", "closest_of_those_metals": "Zn–Zn at 2.62 Å, against 2.96 in the perfect film"}, "film's_change": {"furthest_move": "In by 1.11 Å", "move_over_0.5_Å": "1 In, 1 Zn and 1 O", "bonds_broken": "1 In–O and 1 Zn–O", "bonds_made": "3 In–O and 1 Zn–O"}, "atoms_within_3.5_Å_xyz": "Ga 0.66 0.86 1.33; Zn -1.35 -0.92 0.83; Zn -1.30 1.34 -0.49; In 1.31 -0.79 -2.13; O 1.92 2.08 0.58; O 1.35 1.39 -2.16; O 2.86 -0.36 -0.68; O -0.66 -2.71 1.01; O -2.53 -1.49 -0.84; O 1.86 -0.10 2.42; O -0.27 1.85 2.57; O 1.05 -2.74 -1.27; O -1.83 1.30 -2.31; Ga 2.74 1.48 -0.93; O -0.79 3.28 -0.18; O -0.58 -1.44 -3.02; O -2.61 -0.20 2.25", "trapped_electrons'_Kohn–Sham_level_eV": {"r²SCAN": -0.97, "HSE06": -1.7, "DD-PBE0": -2.44, "HISS": -2.34, "HSE06, relaxed": -1.67}, "formation_energy_eV": {"r²SCAN": 4.19, "HSE06": 4.14, "DD-PBE0": 4.17, "HISS": 4.62, "HSE06, relaxed": 4.13}, "a_lower_form_one_hop_away": {"hop": "the vacancy moves", "barrier_in_r²SCAN_eV": 2.39, "formation_energy_eV": {"r²SCAN": 2.85, "HSE06": 2.64, "DD-PBE0": 2.66, "HISS": 2.94, "HSE06, relaxed": 2.64}}}], "level_(+2/0)_from_the_conduction_edge_eV": {"r²SCAN": 0.4, "HSE06": 0.27, "DD-PBE0": -0.07, "HISS": 0.01, "HSE06, relaxed": 0.23}, "that_level_with_the_lower_forms_one_hop_away_eV": {"r²SCAN": 0.2, "HSE06": -0.05, "DD-PBE0": -0.39, "HISS": -0.39, "HSE06, relaxed": -0.08}, "stable_charge_at_the_conduction_edge,_before_any_hop": {"r²SCAN": "+2", "HSE06": "+2", "DD-PBE0": "0", "HISS": "+2", "HSE06, relaxed": "+2"}, "those_methods_agree_on_it": false, "levels_with_every_charge_at_the_chosen_site_eV": {"(+2/+1)": {"r²SCAN": 0.57, "HSE06": 0.45, "DD-PBE0": 0.13, "HISS": 0.17, "HSE06, relaxed": 0.41}, "(+1/0)": {"r²SCAN": 0.24, "HSE06": 0.08, "DD-PBE0": -0.26, "HISS": -0.14, "HSE06, relaxed": 0.06}}, "correlation_energy_U_there,_the_second_electron's_level_less_the_first's_eV": {"r²SCAN": -0.34, "HSE06": -0.37, "DD-PBE0": -0.38, "HISS": -0.32, "HSE06, relaxed": -0.35}, "notes": ["Adding this defect and undoing it lowered the cell by 0.11 eV in r²SCAN, so the search began again from the lower cell, in which the chosen O may have moved, and all values are counted from that.", "At charge +1, in r²SCAN, HSE06 and relaxed HSE06, the highest filled level lies over the conduction edge or within 0.6 eV of it, so in a larger cell the band may take its electrons.", "In HSE06, HISS and relaxed HSE06, the other charge is the stable one after that hop."], "note_on_the_runs": "A run of rough relaxations has up to four, with the time of all and the steps of the longest.", "run_times": ["rough r²SCAN relaxations of a search, in our DFT code, 53 runs (167 to 168 atoms): 60 to 690 s each on 8 vCPUs (AMD EPYC, Intel Xeon).", "relaxations with a learned potential, and not DFT, 3 runs (167 atoms): 7 to 8 s each on one shared H100.", "r²SCAN relaxation and single point, in our DFT code, 6 runs (167 to 168 atoms): 251 to 361 s each on 8 vCPUs (AMD EPYC, Intel Xeon).", "single points in HSE06, DD-PBE0, HISS, with the search for lower states, in our DFT code, 3 runs (167 to 168 atoms): 42 to 64 s each on one H200.", "HSE06 relaxation and single point, in our DFT code, 3 runs (167 to 168 atoms): 21 to 25 s each on one H200.", "rough r²SCAN relaxations of a search, in our DFT code, 6 runs (167 atoms): 161 to 541 s each on 4 vCPUs (AMD EPYC, Intel Xeon).", "single points in HSE06, DD-PBE0, HISS, with the search for lower states, in our DFT code (167 atoms): 109 s on one H100.", "HSE06 relaxation and single point, in our DFT code (167 atoms): 53 s on one H100.", "the molecule O₂ in each method, in our DFT code (2 atoms): 46 s on one H200.", "r²SCAN force constants by finite differences, in our DFT code (168 atoms): 235 s on 8 vCPUs (AMD EPYC).", "rough r²SCAN relaxations of a search, in our DFT code (168 atoms): 13 s on one H200.", "single points in r²SCAN, HSE06, DD-PBE0, HISS, with the search for lower states, in our DFT code (168 atoms): 135 s on one H200.", "single points in HSE06, with the search for lower states, in our DFT code (168 atoms): 48 s on one H200.", "r²SCAN relaxation and single point, in our DFT code (168 atoms): 13 s on one H200."]}